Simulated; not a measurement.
{"formula": "La6Bi2Te3S", "space_group": "C2/m", "property": "orbital make-up of the electronic states", "method": {"name": "r²SCAN+rVV10, with Löwdin's projections of the states", "program": "our DFT code", "known_error": "In our tests on 61 crystals, our DFT code and VASP agreed within 0.05 eV on a centre and 1 point on a share nine times in ten, but another choice of orbitals often changes a share by 10 to 60% of itself, and typically moves a centre by 0.1 eV, or by 0.3 for an early metal's d and 0.7 for a metal's p."}, "notes": ["Our DFT code projects the states on free atoms' orbitals, made orthogonal by Löwdin's method, and our own script averages over energy, so counts and shares are approximate.", "A shell's centre is the mean energy of the middle 80% of its filled states, over all its element's atoms, and its marks are the means around their 10% and 90% points. Its count includes its share of the bonds, so a formally empty shell has one too.", "Energies are from the Fermi level, and states are counted down to −12 eV, or −17 for La 5d, Bi 6s, Bi 6p, Te 5s, Te 5p and S 3p. A shell may have gaps between its marks, so its centre is a mean and needn't be a level. Weight in a distant band can pull a mark far out, and the centre too.", "Densities of states are of both spins, and are converged to about 5%, except beside narrow peaks and in dips. Those at the Fermi level are averaged over about 0.1 eV, so beside a steep edge they take in its tail.", "The rest of the states lies in shells that aren't named, such as most elements' outer s, or in no orbital, as between the atoms. Most metals' empty p shells aren't projected on, so their neighbours' counts and shares take in part of that weight.", "The d shell of La is wide enough to take in part of the neighbours' states, so its weight in the filled states and at the Fermi level can be too high.", "The f shell of La is empty in the free atom, so its count is mixed in from other states, and its weight in the filled states and at the Fermi level depends much on the projection.", "These states are calculated without spin–orbit coupling, which would split Bi 6p and Te 5p."], "values": {"filled_shells": {"La 5d": {"electrons_per_atom": 2.1, "centre_eV": null, "lower_mark_eV": null, "upper_mark_eV": -0.4}, "La 4f": {"electrons_per_atom": 0.2, "centre_eV": -2.03, "lower_mark_eV": -4.4, "upper_mark_eV": -0.2}, "Bi 6s": {"electrons_per_atom": 1.5, "centre_eV": -10.9, "lower_mark_eV": -11.0, "upper_mark_eV": -10.8}, "Bi 6p": {"electrons_per_atom": 3.6, "centre_eV": -2.35, "lower_mark_eV": -3.4, "upper_mark_eV": -1.8}, "Te 5s": {"electrons_per_atom": 1.6, "centre_eV": -12.06, "lower_mark_eV": -12.2, "upper_mark_eV": -11.8}, "Te 5p": {"electrons_per_atom": 4.4, "centre_eV": -3.81, "lower_mark_eV": -4.6, "upper_mark_eV": -2.8}, "S 3p": {"electrons_per_atom": 4.5, "centre_eV": -4.7, "lower_mark_eV": -5.1, "upper_mark_eV": -3.9}}, "states_at_the_fermi_level_per_eV_per_atom": 0.33, "mean_states_per_eV_per_atom_in_ranges_from_the_fermi_level": {"−1.5 to 0 eV": 0.23, "−0.3 to 0 eV": 0.34, "0 to 0.3 eV": 0.52, "0 to 1.5 eV": 1.97}, "shares_at_the_fermi_level_percent": {"La 5d": 73, "La 4f": 15, "Te 5p": 3, "Bi 6p": 3, "S 3p": 1, "the rest": 5}, "states_at_the_fermi_level_per_eV_per_atom_of_its_element": {"La 5d": 0.48, "La 4f": 0.098, "Bi 6s": 0.002, "Bi 6p": 0.058, "Te 5s": 0.003, "Te 5p": 0.043, "S 3p": 0.026}}, "structure": {"cell": {"a": 19.864, "b": 4.525, "c": 9.126, "beta": 103.62}, "sites": [["La", "4i", 0.1515, 0, 0.5756], ["La", "4i", 0.166, 0, 0.0841], ["La", "4i", 0.4976, 0, 0.7177], ["Bi", "4i", 0.3345, 0, 0.1667], ["Te", "2a", 0, 0, 0], ["Te", "4i", 0.3276, 0, 0.6619], ["S", "2c", 0, 0, 0.5]], "relaxed_in": "r²SCAN+rVV10", "starting_structure": "a calculated one from the Alexandria database"}, "ground_state": {"method": "r²SCAN+rVV10", "program": "our DFT code", "energy_above_hull_meV_per_atom": 33, "magnetic_order": "none"}, "notes_on_the_results": {"notes": ["Part of La 5d lies far down, among the s bands, which pull its lower mark down to −8.2 eV, and can pull its centre too, which comes out at −2.83 eV, so neither is given as a value.", "Within 1.5 eV of the Fermi level the density of states, per eV and atom and averaged over about 0.1 eV, is highest (9.13) at the upper end of that range. Within 1.5 eV of the Fermi level it is lowest (0.025) at −1.30 eV."]}, "run_times": {"this_property": ["Our DFT code, r²SCAN+rVV10 single point with density of states (12 atoms, 256 k-points, 1,800-point k-mesh for the density of states): 2.1 min on 16 vCPUs (AMD EPYC)."]}}